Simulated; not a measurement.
{"material": "amorphous Si₈₇O₇C₆ at 2.470 g/cm³", "family": "covalent amorphous films", "design": {"base": "Si", "second": "C", "second_percent": 6, "third": "O", "third_percent": 7, "fourth": null, "fourth_percent": 0, "packing": 104}, "nominal_atomic_percent": {"C": 6.0, "O": 7.0, "Si": 87.0}, "method": "One cell of this glass, which learned potentials quenched from the melt and DFT then relaxed. One cell's values scatter about the glass's. Springs hindered gas molecules from forming while it was hot, and O from bonding to C or H. The density is an input. So fast a quench leaves far more dangling bonds than a real film has, and the composition may really crystallise or unmix. VASP then calculated the cells in r²SCAN+rVV10 at one k-point, without spin. A cell counts as relaxed if no force is over 0.15 eV/Å. A learned potential proposes how the ions follow a strain or a field, and directions in which it slides are pinned. That can leave one cell's modulus a fifth too high. The moduli are Voigt's averages, an upper bound. Neighbours are counted within 0.4 Å of the sum of their covalent radii but not across four-membered rings, and their means are over the atoms other than hydrogen. The mean bond length averages each kind of bond's median, and leaves out bonds to hydrogen. The formation energy is from the elements' crystals and molecules, whose runs had their own cutoff and k-meshes, with no correction. The electrons' responses are plain r²SCAN's. The spectrum is of independent electrons on a finer mesh, with the empty bands raised by HSE06's shift. The index is at 633 nm, from ε∞ in a finite field, with that spectrum's dispersion. A defect's absorption can pull a cell's index below √ε∞.", "check_against_measurements": {"summary": "Against measurements on deposited films, at their measured densities, this method's mean error, and its root-mean-square error in a change, were: Young's modulus 15% high and 31% (9 cases, and 4 with no value); index 31% high and 76% (10 cases, and 7 with no value); dielectric constant κ 4% low and 23% (13 cases, and 1 with no value). Over amorphous materials of all sorts, they were 1% high and 2% for 50 bond lengths, and 1% high and 13% for 53 coordination numbers. The index did no better than predicting no change. No formation energy or thermal conductivity was compared.", "properties": {"Young's modulus": {"bar": "missed, with an error in a change of 31%, against a bar of 22% and 143% for predicting no change", "least_change_taken_as_resolved": "37%"}, "dielectric constant κ": {"bar": "missed, with an error in a change of 23%, against a bar of 15% and 40% for predicting no change", "least_change_taken_as_resolved": "27%"}, "mean bond length": {"bar": "missed, with an error in a change of 2.7% among films, against a bar of 2% and 22% for predicting no change", "least_change_taken_as_resolved": "4%"}, "mean coordination number": {"bar": "missed, with an error in a change of 13% (15% among films), against a bar of 10% and 69% for predicting no change", "least_change_taken_as_resolved": "17%"}}, "failed": {"refractive index": "an error in a change of 76%, against a bar of 3.5% and 18% for predicting no change"}}, "atoms_in_the_cell": {"C": 6, "O": 7, "Si": 87}, "density_g_per_cm3": 2.47, "youngs_modulus_gpa": 134.086, "mean_coordination": 3.84, "mean_bond_length_angstrom": 2.25, "formation_energy_ev_per_atom": -0.065, "pressure_gpa": 1.15, "bulk_modulus_gpa": 89.422, "shear_modulus_gpa": 53.631, "hse06_gap_between_levels_at_gamma_ev": 0.374, "failures": ["It gave no response to a field. Its ε∞ was very uneven or far too large, as a level in the gap can make it, and is left out."], "structure_from_the_learned_potential": {"cubic_cell_side_angstrom": 12.088, "positions_angstrom": {"C": [[0.358, 3.908, 11.051], [8.754, 5.931, 1.981], [2.547, 4.928, 1.22], [11.23, 7.975, 2.044], [10.266, 6.304, 11.505], [11.594, 4.754, 1.569]], "O": [[0.909, 9.417, 0.058], [1.015, 6.511, 11.531], [11.846, 6.162, 9.26], [1.905, 7.567, 1.699], [1.237, 9.865, 2.584], [1.388, 2.476, 1.142], [3.439, 7.349, 11.73]], "Si": [[3.738, 0.228, 0.996], [8.193, 0.453, 0.474], [4.915, 10.298, 10.167], [3.05, 6.65, 8.231], [2.067, 0.878, 10.17], [4.882, 2.053, 1.894], [10.329, 9.985, 4.91], [11.357, 0.382, 8.0], [7.278, 4.433, 6.966], [10.227, 8.192, 11.204], [7.048, 4.401, 4.523], [11.311, 8.038, 3.986], [9.404, 3.605, 7.587], [9.943, 9.152, 1.277], [6.761, 5.807, 10.23], [10.577, 6.0, 4.69], [1.248, 7.878, 5.218], [2.127, 9.655, 3.992], [4.051, 3.274, 5.257], [5.785, 2.163, 10.305], [11.154, 6.909, 7.949], [10.451, 3.224, 1.413], [4.433, 9.674, 3.804], [7.465, 8.03, 4.433], [7.198, 6.949, 1.593], [10.214, 11.538, 1.192], [9.349, 3.118, 9.922], [4.484, 8.637, 11.824], [4.631, 10.211, 1.525], [10.52, 6.284, 1.302], [5.018, 7.636, 7.305], [5.167, 7.681, 4.913], [7.854, 9.071, 2.356], [9.495, 1.356, 7.013], [0.768, 8.726, 1.528], [5.077, 4.289, 10.917], [2.255, 5.942, 6.129], [6.226, 2.561, 8.012], [5.183, 11.553, 5.1], [7.525, 2.24, 3.879], [7.13, 9.779, 10.887], [3.989, 5.585, 4.475], [6.546, 7.634, 11.563], [10.555, 11.804, 3.48], [3.442, 11.402, 6.638], [1.522, 11.395, 5.313], [0.846, 2.186, 7.817], [4.05, 2.994, 7.547], [8.814, 5.085, 11.074], [0.789, 0.84, 3.618], [5.648, 5.391, 2.688], [4.299, 4.215, 1.095], [2.19, 4.981, 3.099], [11.807, 10.71, 6.55], [4.246, 0.397, 10.807], [11.856, 0.336, 11.745], [7.227, 2.298, 1.576], [0.949, 3.936, 6.21], [9.144, 9.604, 9.732], [11.141, 2.526, 3.583], [6.867, 10.661, 0.975], [8.52, 5.991, 3.838], [4.791, 9.877, 7.892], [11.982, 4.731, 3.386], [1.564, 3.181, 9.835], [0.314, 9.123, 10.598], [6.718, 10.837, 6.794], [8.389, 4.28, 1.114], [7.004, 6.546, 8.035], [8.957, 7.991, 7.99], [2.286, 6.584, 0.465], [11.159, 11.069, 9.911], [11.875, 5.684, 10.798], [0.52, 8.673, 7.292], [11.125, 2.554, 11.312], [7.537, 0.607, 7.985], [7.911, 1.259, 10.321], [9.481, 1.37, 4.7], [2.068, 8.707, 9.012], [2.851, 1.083, 7.975], [8.419, 9.313, 6.109], [11.025, 5.002, 6.666], [1.914, 2.922, 4.31], [1.461, 0.83, 1.325], [5.315, 1.624, 4.194], [3.412, 4.531, 9.235], [1.01, 3.997, 0.698]]}}, "structure_relaxed_by_dft": {"cubic_cell_side_angstrom": 12.088, "positions_angstrom": {"C": [[0.349, 3.916, 11.03], [8.739, 5.917, 1.981], [2.549, 4.93, 1.22], [11.233, 7.964, 2.048], [10.255, 6.315, 11.491], [11.572, 4.738, 1.554]], "O": [[0.933, 9.424, 0.076], [0.996, 6.521, 11.554], [11.858, 6.185, 9.248], [1.926, 7.578, 1.71], [1.231, 9.87, 2.6], [1.393, 2.49, 1.144], [3.426, 7.34, 11.71]], "Si": [[3.736, 0.216, 0.996], [8.193, 0.426, 0.487], [4.896, 10.267, 10.147], [3.095, 6.648, 8.261], [2.08, 0.85, 10.148], [4.874, 2.046, 1.893], [10.332, 9.987, 4.911], [11.379, 0.443, 7.993], [7.279, 4.453, 6.975], [10.242, 8.206, 11.197], [7.047, 4.4, 4.532], [11.313, 8.038, 3.997], [9.412, 3.612, 7.57], [9.94, 9.15, 1.278], [6.756, 5.819, 10.227], [10.572, 5.995, 4.692], [1.244, 7.888, 5.229], [2.12, 9.665, 4.005], [4.041, 3.204, 5.328], [5.803, 2.152, 10.346], [11.162, 6.946, 7.944], [10.439, 3.197, 1.387], [4.432, 9.673, 3.793], [7.449, 8.034, 4.411], [7.208, 6.984, 1.602], [10.239, 11.525, 1.179], [9.363, 3.13, 9.902], [4.47, 8.618, 11.816], [4.623, 10.193, 1.503], [10.509, 6.272, 1.296], [5.037, 7.633, 7.301], [5.167, 7.699, 4.909], [7.865, 9.108, 2.362], [9.495, 1.357, 7.017], [0.772, 8.723, 1.544], [5.091, 4.287, 10.925], [2.268, 5.959, 6.153], [6.246, 2.576, 8.047], [5.188, 11.546, 5.088], [7.506, 2.242, 3.871], [7.127, 9.762, 10.84], [3.97, 5.5, 4.497], [6.547, 7.635, 11.577], [10.452, 11.805, 3.467], [3.443, 11.42, 6.617], [1.489, 11.39, 5.338], [0.853, 2.245, 7.783], [4.068, 2.961, 7.606], [8.811, 5.089, 11.072], [0.803, 0.825, 3.627], [5.665, 5.39, 2.709], [4.302, 4.224, 1.101], [2.158, 4.939, 3.096], [11.773, 10.725, 6.575], [4.249, 0.373, 10.804], [11.893, 0.333, 11.729], [7.221, 2.292, 1.564], [0.935, 3.96, 6.184], [9.174, 9.628, 9.723], [11.137, 2.517, 3.577], [6.859, 10.643, 0.938], [8.517, 5.981, 3.844], [4.778, 9.876, 7.863], [11.958, 4.737, 3.377], [1.562, 3.159, 9.829], [0.328, 9.111, 10.624], [6.714, 10.839, 6.788], [8.392, 4.258, 1.104], [7.027, 6.57, 8.037], [8.981, 8.01, 7.984], [2.279, 6.585, 0.473], [11.219, 11.08, 9.881], [11.872, 5.693, 10.787], [0.522, 8.706, 7.306], [11.135, 2.54, 11.301], [7.528, 0.609, 7.993], [7.932, 1.247, 10.329], [9.462, 1.413, 4.713], [2.065, 8.712, 9.039], [2.819, 1.077, 7.957], [8.404, 9.319, 6.089], [11.024, 5.028, 6.675], [1.934, 2.897, 4.327], [1.473, 0.843, 1.336], [5.3, 1.616, 4.187], [3.41, 4.52, 9.257], [1.0, 4.004, 0.678]]}}, "run_times": ["melt and quenches on learned NEPs in LAMMPS, and an anneal on PET-MAD-S 1.6, 6 runs (100 atoms): 2,539 to 5,620 s each on 4 vCPUs (AMD EPYC, Intel Xeon).", "r²SCAN+rVV10 relaxation in VASP, 6 runs (100 atoms): 649 to 1,998 s each on 16 vCPUs (AMD EPYC).", "r²SCAN response to a field in VASP, 3 runs (100 atoms): 2,168 to 2,847 s each on 16 vCPUs (AMD EPYC, Intel Xeon).", "r²SCAN+rVV10 force constants in VASP, 3 runs (100 atoms): 930 to 2,437 s each on 16 vCPUs (AMD EPYC, Intel Xeon).", "r²SCAN+rVV10 elastic constants in VASP, 6 runs (100 atoms): 1,059 to 2,644 s each on 16 vCPUs (AMD EPYC, Intel Xeon).", "HSE06 levels in VASP, 4 runs (100 atoms): 94 to 214 s each on 16 vCPUs (AMD EPYC).", "r²SCAN optical spectrum in VASP, 4 runs (100 atoms): 751 to 921 s each on 16 vCPUs (AMD EPYC, Intel Xeon).", "r²SCAN response to a field in VASP, with no result: 257 s on 16 vCPUs (AMD EPYC)."]}